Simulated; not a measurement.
{"formula": "ZrNi5", "space_group": "F-43m", "property": "relaxed structure and ground state", "method": {"name": "r²SCAN+D4", "program": "dft", "in_general": "The crystal is relaxed with density functional theory in a plane-wave PAW code, using r²SCAN+D4, with spin. That is r²SCAN, a meta-GGA functional, with the D4 correction for dispersion forces. DFT starts from a learned potential's guess (PET-MAD or PET-OMat) where that lies near the starting structure, and from the starting structure too where the guess goes far. A few collinear magnetic orders are tried wherever a moment survives, and the relaxation keeps the starting symmetry unless such an order lowers it. All this is at 0 K, for perfectly ordered crystals, without zero-point energy, spin–orbit coupling or a Hubbard U. D4 adds an attraction between pairs of atoms, whose strength goes by their elements, their numbers of neighbours and their estimated charges, and a term for triples. For many elements the pairs' strength can change abruptly with the number of neighbours, which put steps of up to 40 meV per atom in the energies of their measured crystals as we scaled the cells. Such steps turned up with Be, Na, Mg, K, Ca, Cr, Mn, Fe, Co, Ni, Rb, Sr, Tc, Ru, Pd, In, Sn, Cs, Ba, Eu, Re, Os, Tl and Pb, though seldom with some of them. Smaller ones, of up to about 7 meV per atom, also turned up with some of the other elements, most often Mo and W.", "caveats": ["In our tests, without D4, r²SCAN made most magnetic metals' net moments too large, a few by over half. A weak moment can be several times too large, and even a large one may not be real."]}, "notes": ["In our tests, without D4, r²SCAN made most magnetic metals' net moments too large, a few by over half. A weak moment can be several times too large, and even a large one may not be real.", "The dispersion term of r²SCAN+D4 can change abruptly with an atom's number of neighbours. As we scaled measured crystals' cells, this put steps of up to 12 meV per atom in the energies of some with Ni. We didn't check this crystal or its elements' references for such a step. One could make its cell and energy wrong."], "structure": {"cell": {"a": 6.631}, "sites": [["Zr", "4a", 0, 0, 0], ["Ni", "4c", 0.25, 0.25, 0.25], ["Ni", "16e", 0.6235, 0.6235, 0.6235]], "relaxed_in": "r²SCAN+D4", "starting_structure": "a calculated one from the Materials Project", "before_relaxation": {"space_group": "F-43m", "cell": {"a": 6.648}, "sites": [["Zr", "4a", 0, 0, 0], ["Ni", "4c", 0.25, 0.25, 0.25], ["Ni", "16e", 0.6235, 0.6235, 0.6235]]}}, "values": {"volume_Å3_per_atom": 12.15, "density_g_per_cm3": 8.76, "formation_energy_eV_per_atom": -0.293, "band_gap_eV": 0.0, "magnetic_order": "ferromagnetic", "net_spin_moment_μB_per_formula_unit": 1.54, "largest_atomic_spin_moment_μB": 0.69}, "notes_on_the_results": {"notes": ["Relaxed ZrNi₅: space group F-43m, 6 atoms in the primitive cell, 12.15 Å³ per atom, 8.76 g/cm³", "Neighbours: Zr has 16 Ni (12 at 2.75 and 4 at 2.87 Å). Ni1 has 12 Ni at 2.75 Å and 4 Zr at 2.87 Å. Ni2 has 9 Ni (3 at 2.32, 3 at 2.37 and 3 at 2.75 Å) and 3 Zr at 2.75 Å [icosahedron].", "Formation energy: −0.293 eV per atom, from ω-Zr (space group P6/mmm; r²SCAN+D4 puts this form 13 meV per atom lower than hcp Zr) and ferromagnetic fcc Ni (space group Fm-3m).", "Magnetism: ferromagnetic, with a net moment of 1.54 μB per formula unit (μ₀M = 0.246 T). The moments within atomic spheres, whose radii are about 0.4 of each atom's shortest bond and so grow with it, are Zr −0.11, Ni1 0.69, Ni2 0.31 μB.", "This is the lowest state found from 11 collinear starts. On the structure relaxed from parallel spins, rougher runs with fewer k-points give the states these energies in meV per magnetic atom, by the share of pairs that are opposed: parallel, 0; 1/3 of Ni1–Ni2 at 2.75 Å and half of Ni1–Ni1 at 4.69 Å (0.2 to 0.5 μB on only 4/5 of the Ni), +56; 2/3 of Ni1–Ni1 at 4.69 Å (0.5 μB on only 1/5 of the Ni), +59. With each relaxed and with the full k-points, the best other state lies 64 meV per magnetic atom higher. The list leaves out the state without moments, which lies at +75. The atoms that count as magnetic here are 1/5 of the Ni.", "Band gap (r²SCAN+D4): none, so it is a metal. The density of states at the Fermi level, averaged over about 0.1 eV, is 0.69 per eV per atom. Its spin polarisation is 61%, in favour of the minority spin."]}, "run_times": {"this_calculation": ["r²SCAN+D4 single point, 10 runs: from 5 s (6 atoms, 5×5×5 k-mesh, spin-polarised) to 35 s (12 atoms, 216 k-points, spin-polarised, light settings) on 4 vCPUs (Intel Xeon), summing to 3.1 min.", "r²SCAN+D4 single point, 3 runs (12 atoms, spin-polarised): from 20 s (864 k-points) to 31 s (216 k-points, light settings) on 16 vCPUs, summing to 77 s.", "r²SCAN+D4 relaxation (6 atoms, 8×8×8 k-mesh, spin-polarised, 5 steps): 17 s on 4 vCPUs (Intel Xeon).", "r²SCAN+D4 relaxation (12 atoms, 256 k-points, spin-polarised, 5 steps): 12 s on 16 vCPUs (AMD EPYC).", "r²SCAN+D4 single point, 3 runs (6 atoms, 432 k-points, spin-polarised, light settings): 40 to 91 s each on 4 vCPUs (Intel Xeon), summing to 3.4 min.", "r²SCAN+D4 single point with band energies (6 atoms, 12×12×12 k-mesh, bands at 108 k-points, spin-polarised): 20 s on 4 vCPUs (AMD EPYC).", "Together these used 52 vCPU-minutes."]}}